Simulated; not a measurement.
{"formula": "CsCeCdSe3", "space_group": "Cmcm", "property": "relaxed structure and ground state", "method": {"name": "SCAN", "program": "VASP 6.6.1", "in_general": "The crystal is relaxed with density functional theory in VASP, a plane-wave PAW code, using SCAN, a meta-GGA functional, with spin. DFT starts from a learned potential's guess (PET-MAD or PET-OMat) where that lies near the starting structure, and from the starting structure too where the guess goes far. A few collinear magnetic orders are tried wherever a moment survives, and the relaxation keeps the starting symmetry unless such an order lowers it. All this is at 0 K, for perfectly ordered crystals, without zero-point energy, spin–orbit coupling, a Hubbard U or long-range dispersion forces. VASP gives the energies, forces and stresses, and our own optimiser moves the atoms and the cell, with the stress corrected for the finite cutoff."}, "notes": ["Ce's 4f electrons are in the valence. Functionals often place such levels poorly, and we haven't tested SCAN on them."], "values": {"volume_Å3_per_atom": 33.67, "density_g_per_cm3": 5.12, "formation_energy_eV_per_atom": -1.534, "band_gap_eV": 0.25, "least_direct_gap_eV": 0.28, "magnetic_order": "antiferromagnetic", "net_spin_moment_μB_per_formula_unit": 0.0, "largest_atomic_spin_moment_μB": 0.99}, "structure": {"cell": {"a": 4.402, "b": 16.044, "c": 11.443}, "sites": [["Cs", "4c", 0, 0.2571, 0.25], ["Ce", "4a", 0, 0, 0], ["Cd", "4c", 0, 0.5408, 0.25], ["Se", "4c", 0, 0.9412, 0.25], ["Se", "8f", 0, 0.3782, 0.5539]], "relaxed_in": "SCAN", "starting_structure": "a measured one from the Crystallography Open Database", "before_relaxation": {"space_group": "Cmcm", "cell": {"a": 4.388, "b": 15.758, "c": 11.424}, "sites": [["Cs", "4c", 0, 0.2578, 0.25], ["Ce", "4a", 0, 0, 0], ["Cd", "4c", 0, 0.5401, 0.25], ["Se", "4c", 0, 0.9396, 0.25], ["Se", "8f", 0, 0.3764, 0.5535]]}}, "measured": ["Measured at 153 K: a = 4.388 Å, b = 15.758 Å and c = 11.424 Å (Mitchell et al., Inorganic Chemistry, 2003; COD 4313789). The relaxed volume is 2.3% larger. In the measured cell, the relaxed fractional coordinates put every atom within 0.03 Å of its measured place."], "notes_on_the_results": {"notes": ["Relaxed CsCeCdSe₃: space group Cmcm, 12 atoms in the primitive cell, 33.67 Å³ per atom, 5.12 g/cm³", "Neighbours: Cs has 8 Se (2 at 3.68, 4 at 3.82 and 2 at 3.98 Å). Ce has 6 Se at 3.01 Å [CeSe₆ octahedron, angles 86 to 94°]. Cd has 4 Se (2 at 2.59 and 2 at 2.72 Å) [CdSe₄ tetrahedron, angles 107 to 120°]. Se1 has 2 Cd at 2.72 Å (108° apart), 2 Ce at 3.01 Å and 2 Cs at 3.68 Å. Se2 has 1 Cd at 2.59 Å, 2 Ce at 3.01 Å and 3 Cs (2 at 3.82 and 1 at 3.98 Å). The shortest Ce–Cd distance is 3.67 Å.", "Formation energy: −1.534 eV per atom, from bcc Cs (space group Im-3m), fcc Ce (space group Fm-3m), hcp Cd (space group P6_3/mmc) and trigonal Se (space group P3_121).", "Magnetism: undecided, since the lowest states are too close to rank with confidence. One has a net moment of 1.0 μB per formula unit, and the results here are for another, which is antiferromagnetic, with no net moment. Spins are parallel out to 4.40 Å, and opposed in all of the Ce–Ce pairs at 5.72 Å and in all at 7.22 Å. The spins form alternating (001) layers, 5.7 Å apart. The pairs that Se bridges at over 140° are Ce–Se–Ce at 5.72 Å (143°), all opposed. The moments within atomic spheres, whose radii are about 0.4 of each atom's shortest bond and so grow with it, are Ce ±0.99 μB.", "This is the lowest state found from ten collinear starts. On the structure relaxed from parallel spins, rougher runs with fewer k-points give the states these energies in meV per Ce, by the share of Ce–Ce pairs that are opposed: this order (none at 4.40 Å, all at 5.72 Å and none at 8.32 Å), −0.2; none at 4.40 Å, half at 5.72 Å and none at 8.32 Å, −0.2; parallel, 0; none at 4.40 Å, all at 5.72 Å and all at 8.32 Å, +0.1. With the full k-points, and relaxed only where that promised a gain, this state lies 0.2 meV per Ce below parallel spins. Relaxing this order promised next to no gain, so its structure is the one to which the parallel start relaxed. The gap depends on the order: in SCAN and on the same k-points, the other state, with a net moment of 1.0 μB per formula unit, has a gap that is 0.10 eV narrower. The list leaves out further states, from +0.3 up.", "Band gap (SCAN): 0.25 eV, indirect, from Γ to the zone-boundary point k = (0.5, 0.5, 0). The least direct gap is 0.28 eV, at the zone-boundary point k = (0, 0, 0.5). Here k is in the reciprocal axes of the conventional cell."]}, "run_times": {"this_calculation": ["VASP, SCAN single point, 9 runs (light settings): from 3.6 min (12 atoms, 24 k-points) to 50 min (24 atoms, 12 k-points, spin-polarised) on 4 vCPUs, summing to 2.6 h.", "VASP, SCAN single point, 8 runs (spin-polarised): from 7.8 min (24 atoms, 15 k-points, light settings) to 23 min (24 atoms, 24 k-points, light settings) on 16 vCPUs, summing to 1.7 h.", "The learned potential PET-OMat, finite-difference Hessian to precondition DFT's relaxation (12 atoms): 13 s on 4 vCPUs (AMD EPYC).", "VASP, SCAN relaxation (12 atoms, 81 k-points, spin-polarised, 3 steps): 23 min on 16 vCPUs (Intel Xeon).", "VASP, SCAN single point with band energies (12 atoms, 81 k-points, bands at 155 k-points, spin-polarised): 28 min on 16 vCPUs (Intel Xeon).", "Together these used 51 vCPU-hours."]}}